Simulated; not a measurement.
{"formula": "AgGaTeS", "space_group": "I-42d", "property": "random alloy", "of": {"alloy": "AgGa(Te1-xSx)2", "x": 0.5}, "method": {"name": "r²SCAN+rVV10 on a special quasirandom cell of 80 atoms, at 0 K and without the entropy of mixing; the gap is HSE06's without spin–orbit coupling, self-consistent on one k-point, plus what a dense mesh adds in the end members, and with degenerate band edges averaged", "program": "The DFT code, and icet 4.0 for the arrangement", "known_error": "In our tests on 14 alloys of tetrahedral semiconductors, the gap (with spin–orbit coupling, where that was calculated) was on average 0.2 eV narrower than the measured one (mostly at low temperature); and outside the nitrides the bowing was on average 0.1 eV off, and usually too small."}, "notes": ["The distances are means over each shared site's 4 nearest atoms.", "The formation energy is relative to fcc Ag, α-Ga, trigonal Te and orthorhombic S₈."], "values": {"band_gap_eV": 1.45, "band_gap_with_spin_orbit_eV": 1.37, "gap_type": "direct", "valence_top_at": "Γ", "conduction_bottom_at": "Γ", "bowing_at_this_x_eV": 1.27, "bowing_with_spin_orbit_eV": 1.2, "end_members_gaps_in_this_structure_eV": {"AgGaTe2": 1.25, "AgGaS2": 2.29}, "mixing_energy_meV_per_atom": 35.6, "interaction_parameter_eV_per_shared_site": 0.284, "formation_energy_eV_per_atom": -0.426, "density_g_per_cm3": 5.53, "volume_Å3_per_atom": 25.31, "volume_above_vegards_law_percent": -0.4, "mean_nearest_neighbour_distances_Å": {"Ag–Te": 2.78, "Ag–S": 2.56, "Ga–Te": 2.6, "Ga–S": 2.32}}, "structure": {"cell": {"a": 6.029, "c": 11.142}, "sites": [["Ag", "4a", 0, 0, 0], ["Ga", "4b", 0, 0, 0.5], [{"Te": 0.5, "S": 0.5}, "8d", 0.2776, 0.25, 0.125]], "relaxed_in": "r²SCAN+rVV10", "starting_structure": "one between the relaxed AgGaTe2 and AgGaS2, both begun in the structure of AgGaTe2, which is a measured one from the Crystallography Open Database"}, "ground_state": {"method": "r²SCAN+rVV10", "program": "dft", "energy_above_hull_meV_per_atom": 36}, "notes_on_the_results": {"notes": ["The gap with spin–orbit coupling is HSE06's, less the 0.08 eV that the coupling takes from r²SCAN+rVV10's gap in this cell.", "The structure is the supercell's average, in AgGaTe2's symmetry, and the atoms lie up to 0.52 Å from its sites. A learned potential took the relaxation's first steps, and DFT finished it."]}, "run_times": {"this_property": ["r²SCAN+rVV10 single point, 4 runs (8 atoms): from 4 s (75 k-points) to 15 s (147 k-points) on 4 vCPUs, summing to 41 s.", "r²SCAN+rVV10 relaxation (8 atoms, 75 k-points, 5 steps): 9 s on 4 vCPUs (AMD EPYC 9R45).", "r²SCAN+rVV10 single point with band energies, 2 runs (8 atoms, 5×5×5 k-mesh): 12 s (bands at 3 k-points) and 23 s (bands at 61 k-points) on 4 vCPUs (Intel Xeon).", "r²SCAN+rVV10+SOC single point with band energies (8 atoms, 75 k-points, bands at 9 k-points): 20 s on 4 vCPUs (AMD EPYC 9R45).", "r²SCAN+rVV10+SOC single point with band energies (8 atoms, 75 k-points, with a search for the band edges over many further k-points): 14 s on 16 vCPUs (Intel Xeon).", "The learned potential PET-MAD, first guess at the structure, which DFT may not use (8 atoms): 11 s on 4 vCPUs (AMD EPYC).", "r²SCAN+rVV10 single point, 4 runs (8 atoms): from 9 s (75 k-points, spin-polarised) to 18 s (80 k-points) on 4 vCPUs (AMD EPYC), summing to 48 s.", "r²SCAN+rVV10 relaxation (8 atoms, 75 k-points, 5 steps): 13 s on 4 vCPUs (AMD EPYC).", "r²SCAN+rVV10 relaxation (80 atoms, 2×2×2 k-mesh, 5 steps): 82 s on 16 vCPUs (AMD EPYC).", "r²SCAN+rVV10 single point with band energies, 4 runs (8 atoms): from 6 s (75 k-points, bands at 3 k-points) to 10 s (10 k-points, bands at 3 k-points) on 4 vCPUs (AMD EPYC), summing to 33 s.", "r²SCAN+rVV10 single point with band energies (80 atoms, 1 k-point, bands at 1 k-point): 21 s on 16 vCPUs (AMD EPYC).", "The learned potential PET-MAD, relaxations of the shaken end members, with the choice of their supercell (80 atoms): 48 s on 4 vCPUs (AMD EPYC).", "HSE06 single point with band energies, 4 runs (8 atoms, bands at 3 k-points): from 12 s (10 k-points) to 44 s (75 k-points) on 16 vCPUs (AMD EPYC), summing to 99 s.", "icet and the learned potential PET-MAD, search for a special quasirandom structure, and its relaxation to start DFT from (80 atoms): 55 s on 4 vCPUs (AMD EPYC).", "r²SCAN+rVV10+SOC single point with band energies, 2 runs (8 atoms, 10 k-points, bands at 3 k-points): 12 to 22 s each on 4 vCPUs (AMD EPYC).", "r²SCAN+rVV10+SOC single point with band energies (80 atoms, 1 k-point, bands at 1 k-point): 58 s on 16 vCPUs (AMD EPYC).", "HSE06 single point with unfolded bands (80 atoms, 1 k-point, bands at 1 k-point): 11 min on 32 vCPUs (AMD EPYC).", "Together these used 7.6 vCPU-hours.", "Of these, the runs added for a random alloy's supercell (methods run: r²SCAN+rVV10, a learned potential, HSE06, r²SCAN+rVV10+SOC) used 7.5 vCPU-hours.", "A calculation may also rest on runs that weren't added for it.", "Its runs, timed or not, include those on its pure end members."]}}